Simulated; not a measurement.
{"formula": "Cs2PbF4", "space_group": "I4/mmm", "property": "band gap", "method": {"name": "HSE06, without phonons or spin–orbit coupling, but for the values that name the coupling", "program": "dft", "known_error": "In our tests on ten halides of Tl or Pb, HSE06 without spin–orbit coupling missed the measured gap by 0.3 eV on average, either way."}, "notes": ["The change that spin–orbit coupling makes to the gap is from HSE06 made self-consistent with it.", "In our tests on five halides of Tl or Pb, HSE06's gap with the coupling was 0.4 to 1.0 eV narrower than the measured one.", "Coordinates of k are in the reciprocal axes of the conventional cell."], "structure": {"cell": {"a": 4.818, "c": 14.928}, "sites": [["Cs", "4e", 0, 0, 0.3535], ["Pb", "2a", 0, 0, 0], ["F", "4c", 0, 0.5, 0], ["F", "4e", 0, 0, 0.1627]], "relaxed_in": "r²SCAN", "starting_structure": "a calculated one, made by putting other elements into a structure from the Materials Project or the Crystallography Open Database and relaxing it with the learned potential PET-OMat"}, "values": {"band_gap_eV": 4.53, "gap_type": "direct", "valence_top_at": "zone-boundary point k = (0.5, 0.5, 0)", "conduction_bottom_at": "zone-boundary point k = (0.5, 0.5, 0)", "least_direct_gap_eV": 4.53, "band_gap_with_spin_orbit_eV": 3.74, "least_direct_gap_with_spin_orbit_eV": 3.74}, "ground_state": {"method": "r²SCAN", "program": "dft", "energy_above_hull_meV_per_atom": 12, "band_gap_eV": 3.83, "band_gap_with_spin_orbit_eV": 3.03, "magnetic_order": "none"}, "notes_on_the_results": {"notes": ["The valence bands are as high at the zone-boundary point k = (0.5, 0.5, 0.5), to within 0.01 eV."]}, "run_times": {"this_property": ["HSE06 single point with band energies, 2 runs (7 atoms, 32 k-points): 8 s (bands at 1 k-point) and 27 s (bands at 2 k-points) on 16 vCPUs (Intel Xeon).", "HSE06+SOC single point with band energies (7 atoms, 32 k-points, bands at 1 k-point): 45 s on 16 vCPUs (Intel Xeon).", "Together these used 21 vCPU-minutes."]}}